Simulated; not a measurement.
{"formula": "Fe5GeB2", "space_group": "I4/mcm", "property": "band gap", "method": {"name": "HSE06, without phonons or spin–orbit coupling", "program": "dft", "known_error": "In our tests HSE06 closed several narrow gaps, of up to 0.3 eV, and an optical one of 0.75 eV. A zero can also be false where the real crystal has a lower symmetry."}, "notes": ["The remaining notes are on the crystal's structure and ground state.", "r²SCAN puts the magnetic metals Cr, Fe and Co too low in energy beside many of their compounds, so one that has been made can seem unstable, most of all where that element is among its competing phases.", "r²SCAN can give a metal moments that are too large, or that the real one lacks, and can choose the wrong order."], "structure": {"cell": {"a": 5.594, "c": 10.495}, "sites": [["Fe", "4c", 0, 0, 0], ["Fe", "16l", 0.1664, 0.6664, 0.1343], ["Ge", "4a", 0, 0, 0.25], ["B", "8h", 0.3821, 0.8821, 0]], "relaxed_in": "r²SCAN", "starting_structure": "a calculated one from the Alexandria database"}, "values": {"band_gap_eV": 0.0}, "ground_state": {"method": "r²SCAN", "program": "dft", "energy_above_hull_meV_per_atom": 37, "band_gap_eV": 0.0, "magnetic_order": "ferromagnetic"}, "notes_on_the_results": {"notes": ["Neither spin has a gap at the Fermi level in HSE06."]}, "run_times": {"this_property": ["HSE06 single point with band energies (16 atoms, 5×5×5 k-mesh, bands at 13 k-points, spin-polarised): 14 min on 16 vCPUs (AMD EPYC).", "HSE06 single point (16 atoms, 5×5×5 k-mesh, spin-polarised): 3.3 min on 16 vCPUs (AMD EPYC).", "Together these used 4.6 vCPU-hours."]}}